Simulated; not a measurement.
{"formula": "AgSbSe2", "space_group": "C2/c", "property": "relaxed structure and formation energy", "method": {"name": "r²SCAN+rVV10", "program": "dft"}, "notes": ["A learned potential took the relaxation's first steps, and DFT finished it. No distortion of lower symmetry was looked for, except any that an order of spins or orbitals brings, so the crystal may be unstable against one.", "The values with spin–orbit coupling rest on a further run, with no atom moved. All the others leave it out.", "The hull is built from a list of measured and predicted phases of these elements, in the same method. Most of those were relaxed by a learned potential and then loosely by DFT, which in a few left the potential's cell as it was.", "In our tests the cohesive energies of 22 transition metals missed by 0.4 eV per atom on average, and a compound carries its elements' errors in proportion.", "The formation energy is relative to fcc Ag, rhombohedral Sb and trigonal Se.", "r²SCAN+rVV10 puts Cu's and Ag's filled d levels too high, so such a compound's gap is typically 0.6 to 1.1 eV too narrow, and can close."], "caution": "Some of these results are doubtful; see the notes after them.", "structure": {"cell": {"a": 12.857, "b": 4.35, "c": 7.105, "beta": 96.58}, "sites": [["Ag", "4c", 0.25, 0.25, 0], ["Sb", "4e", 0, 0.2101, 0.25], ["Se", "8f", 0.1303, 0.1813, 0.6139]], "relaxed_in": "r²SCAN+rVV10", "before_relaxation": {"source": "a calculated one from the Alexandria database", "space_group": "C2/c", "cell": {"a": 13.045, "b": 4.449, "c": 7.203, "beta": 95.23}, "sites": [["Ag", "4c", 0.25, 0.25, 0], ["Sb", "4e", 0, 0.2103, 0.25], ["Se", "8f", 0.1291, 0.1734, 0.607]]}}, "values": {"formation_energy_eV_per_atom": -0.228, "energy_above_hull_meV_per_atom": 0, "cohesive_energy_eV_per_atom": 3.07, "band_gap_eV": 0.7, "gap_is_direct": false, "least_direct_gap_eV": 1.08, "density_g_per_cm3": 6.52, "volume_Å3_per_atom": 24.67, "magnetic_order": "none", "formation_energy_with_spin_orbit_eV_per_atom": -0.221, "band_gap_with_spin_orbit_eV": 0.68, "least_direct_gap_with_spin_orbit_eV": 1.05, "dimensions_of_bonding": 3, "is_polar": false, "nearest_neighbours_Å": {"Ag–Se": 2.61, "Sb–Se": 2.65}, "neighbours": {"Ag": "6 Se (2 at 2.61, 2 at 3.00 and 2 at 3.07 Å, the nearest two 180° apart) [AgSe₆ octahedron, uneven bonds, angles 80 to 100°]", "Sb": "6 Se (2 at 2.65, 2 at 2.92 and 2 at 3.33 Å)", "Se": "3 Ag (1 at 2.61, 1 at 3.00 and 1 at 3.07 Å) and 3 Sb (1 at 2.65, 1 at 2.92 and 1 at 3.33 Å)"}, "shortest_distances_of_other_pairs_Å": {"Ag–Sb": 3.85, "Sb–Sb": 3.99}, "lowest_mixture_of_other_formulas": [{"formula": "Sb2Se3", "space_group": "Pnma", "share_of_atoms": 0.625, "formation_energy_eV_per_atom": -0.289, "structure_is_from": "the Materials Project"}, {"formula": "Ag2Se", "space_group": "P2_12_12_1", "share_of_atoms": 0.375, "formation_energy_eV_per_atom": -0.125, "structure_is_from": "the Materials Project"}], "energy_above_that_mixture_meV_per_atom": -1}, "measured": ["Measured on AgSbSe2 (Fm-3m): band gap 0.58 eV (298 K).", "Measured on AgSbSe2 (alloy, Fm-3m): band gap 0.32 eV (spectroscopic ellipsometry).", "Measured on AgSbSe2 (halite, Fm-3m): density 6.6 g/cm³.", "Measured on AgSbSe2 (Fm-3m): formation enthalpy -91 kJ/mol, or -0.236 eV/atom (298 K, EMF).", "Measured on AgSbSe2 (Fm-3m): formation enthalpy -91 kJ/mol (298 K, EMF)."], "notes_on_the_results": {"notes": ["With a gap as narrow as this crystal's, r²SCAN+rVV10 can put the wrong valley lowest, as it does in Ge.", "Through its 6 Se, Ag shares edges with 6 Ag and 6 Sb, and corners with 6 Sb. Through its 6 Se, Sb shares edges with 6 Ag and 6 Sb, and corners with 6 Ag.", "Another structure of this formula, one built by analogy in space group C2/c too, lies 2 meV per atom below the crystal, which counts as a tie, and its volume is about 3% larger.", "No moments survive from a start with parallel spins.", "The band gap is indirect, from a point near k = (0.36, 0.21, 0.39) to a point near k = (0.41, 0, −0.44). The least direct gap lies at a point near k = (0.88, 0.23, −0.17). Here k is in the reciprocal axes of the conventional cell."], "on_the_method": {"known_error": "On compounds with a large volume per atom in our tests, it missed measured formation enthalpies by 0.06 eV per atom and volumes by 1.7% on average. Its competing phases and elements may have used any of our builds. Put on one zero, their energies agreed within 0.13 meV per atom in nine of ten, but about one magnetic run in fifty ended in another state."}}, "run_times": {"relaxation_and_ground_state": ["The learned potential PET-MAD, first guess at the structure, which DFT may not use (8 atoms): 11 s on 4 vCPUs (AMD EPYC).", "r²SCAN+rVV10 single point, 3 runs (8 atoms): from 7 s (72 k-points) to 14 s (192 k-points) on 4 vCPUs (AMD EPYC), summing to 34 s.", "r²SCAN+rVV10 relaxation (8 atoms, 96 k-points, 8 steps): 11 s on 16 vCPUs (AMD EPYC).", "r²SCAN+rVV10 single point with band energies, 3 runs (8 atoms, 120 k-points): from 9 s (bands at 134 k-points) to 11 s (bands at 183 k-points) on 16 vCPUs (AMD EPYC), summing to 30 s.", "r²SCAN+rVV10 single point with band energies (8 atoms, 120 k-points, bands at 15 k-points): 10 s on 4 vCPUs (AMD EPYC).", "r²SCAN+rVV10+SOC single point with band energies (8 atoms, 72 k-points, bands at 14 k-points): 11 s on 16 vCPUs (AMD EPYC).", "Together these used 18 vCPU-minutes."]}}